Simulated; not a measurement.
{"formula": "NaBeGaCl4", "space_group": "P2_1/m", "property": "effective masses", "method": {"name": "r²SCAN without spin–orbit coupling or phonons, as the bare bands' conductivity masses, averaged over each edge's carriers at 300 K", "program": "The DFT code and BoltzTraP2 26.3.1", "known_error": "In our tests against HSE06 with spin–orbit coupling, r²SCAN's mean masses were 8% off for the electrons of 12 semiconductors and 13% off for the holes of nine, which were mostly too light."}, "notes": ["The layers lie in the ab plane.", "A carrier's mass is the harmonic mean over directions.", "The distance to the next band is the least at one k-point, among the states within 0.1 eV of the edge.", "Coordinates of k are in the reciprocal axes of the conventional cell.", "The remaining notes are on the crystal's structure and ground state.", "The gap of a halide in r²SCAN is typically 25 to 35% too narrow, by our tests."], "structure": {"cell": {"a": 6.487, "b": 6.649, "c": 8.107, "beta": 108.09}, "sites": [["Na", "2e", 0.2291, 0.25, 0.0636], ["Be", "2e", 0.7727, 0.25, 0.1872], ["Ga", "2e", 0.2578, 0.25, 0.5989], ["Cl", "2e", 0.5957, 0.25, 0.3501], ["Cl", "2e", 0.5859, 0.25, 0.9337], ["Cl", "4f", 0.0262, 0.5065, 0.77]], "relaxed_in": "r²SCAN", "starting_structure": "a calculated one from the Alexandria database"}, "values": {"electron_mass_mₑ": 1.4, "electron_masses_by_direction_mₑ": {"along b": 0.99, "at 8° from c": 1.5, "at 8° from the normal to the bc plane": 1.9}, "electron_mass_within_layers_mₑ": 1.3, "electron_density_of_states_mass_mₑ": 1.4, "effective_density_of_conduction_states_at_300_K_per_cm3": 4.1e+19, "conduction_bottom_at": "Γ", "distance_to_the_next_conduction_band_eV": 0.11, "hole_mass_mₑ": 1.2, "hole_masses_by_direction_mₑ": {"normal to the ab plane": 0.83, "along b": 1.5, "along a": 1.8}, "hole_mass_within_layers_mₑ": 1.6, "hole_density_of_states_mass_mₑ": 2.0, "effective_density_of_valence_states_at_300_K_per_cm3": 7.1e+19, "valence_top_at": "near k = (0, 0.33, 0.5)", "distance_to_the_next_valence_band_eV": 0.0}, "ground_state": {"method": "r²SCAN", "program": "dft", "energy_above_hull_meV_per_atom": 73, "magnetic_order": "none"}, "run_times": {"this_property": ["r²SCAN single point with band energies, 6 runs (14 atoms, 30 k-points): from 12 s (bands at 53 k-points) to 29 s (bands at 285 k-points) on 16 vCPUs (Intel Xeon), summing to 1.9 min.", "r²SCAN single point with band energies (14 atoms, 30 k-points, bands at 1 k-point): 15 s on 4 vCPUs (Intel Xeon).", "BoltzTraP2, band interpolation and Boltzmann transport (14 atoms, 6 bands, 684 irreducible k-points): 18 s on 4 vCPUs (AMD EPYC).", "Together these used 33 vCPU-minutes."]}}